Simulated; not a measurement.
{"formula": "La2AgCuO2Se2", "space_group": "P-4m2", "property": "phonon spectrum", "method": {"name": "harmonic phonons by finite displacements in r²SCAN", "program": "Our DFT code for the forces and phonopy 4.13 for the interpolation, with our own scripts for the force constants and sums", "known_error": "In our tests of r²SCAN, 11 of 136 crystals with a measured structure had an imaginary mode, and in 7 crystals whose lowest mode was at 20i to 73i cm⁻¹, VASP's lay within 9 cm⁻¹ of it."}, "notes": ["The force constants are from frozen waves at 7 distinct wavevectors, on a superlattice that is at least 11 Å across.", "The LO–TO splitting is from Born charges and ε∞ found by perturbation theory in our DFT code with r²SCAN.", "The optical frequencies at Γ are without the shift of the longitudinal modes.", "The zone's boundary is listed only where a wave doubles the cell.", "The dispersion's lines are in the reciprocal axes of the conventional cell, and run from Γ up to the wave that doubles the primitive cell. A point with * is interpolated, which is least sure for the lowest branches, and can make a real mode imaginary. At ζ = 0 the longitudinal modes have their shift for that direction.", "A negative frequency is an imaginary one.", "The remaining notes are on the crystal's structure and ground state.", "r²SCAN binds monovalent Cu in oxides too weakly against divalent Cu and the metal, by about 0.1 eV for each Cu atom in our test against measurement. So it makes Cu₂O unstable against CuO and Cu, though the real one is stable.", "r²SCAN puts Cu's and Ag's filled d levels too high, so such a compound's gap is typically 0.6 to 1.1 eV too narrow, and can close."], "caution": "Some of these results are doubtful; see the notes after them.", "structure": {"cell": {"a": 4.096, "c": 9.142}, "sites": [["Ag", "1a", 0, 0, 0], ["La", "2g", 0, 0.5, 0.3664], ["Cu", "1b", 0.5, 0.5, 0], ["O", "1c", 0.5, 0.5, 0.5], ["O", "1d", 0, 0, 0.5], ["Se", "2g", 0, 0.5, 0.8163]], "relaxed_in": "r²SCAN", "starting_structure": "a calculated one from the Open Quantum Materials Database"}, "values": {"has_imaginary_modes": true, "most_imaginary_frequency_cm-1": -27, "most_imaginary_at": "Z", "highest_frequency_cm-1": 532, "optical_frequencies_at_gamma_cm-1": [-7, -7, 48, 68, 68, 79, 79, 84, 119, 119, 143, 155, 155, 161, 196, 294, 294, 301, 424, 424, 439], "highest_longitudinal_frequency_at_gamma_cm-1": 532, "frequencies_at_zone_boundary_cm-1": {"Z": [-27, -27, 40, 40, 52, 62, 67, 67, 67, 73, 73, 120, 120, 155, 155, 162, 173, 196, 294, 294, 301, 424, 424, 532], "M": [16, 16, 32, 53, 75, 75, 112, 116, 116, 123, 123, 134, 165, 165, 177, 179, 203, 203, 272, 272, 287, 287, 518, 518], "A": [16, 16, 33, 53, 75, 75, 114, 115, 116, 122, 122, 134, 165, 165, 177, 181, 203, 203, 272, 272, 288, 288, 517, 517], "R": [34, 46, 54, 56, 57, 65, 72, 86, 89, 102, 102, 121, 149, 151, 167, 181, 186, 187, 324, 324, 363, 364, 456, 456], "X": [36, 46, 53, 57, 57, 65, 70, 93, 95, 102, 102, 119, 149, 152, 166, 175, 185, 191, 326, 326, 364, 364, 454, 454]}, "dispersion_cm-1": {"(ζ, 0, 0)": {"ζ = 0": [-7, 0, 0, 0, 22, 48, 67, 68, 79, 84, 104, 119, 120, 143, 155, 160, 161, 196, 294, 301, 399, 424, 424, 439], "ζ = 1/8*": [12, 14, 30, 34, 47, 49, 68, 68, 80, 81, 107, 117, 132, 145, 155, 161, 166, 190, 299, 301, 406, 409, 420, 448], "ζ = 1/4*": [28, 34, 43, 52, 54, 66, 67, 77, 83, 85, 114, 115, 147, 153, 157, 164, 174, 181, 303, 313, 375, 408, 427, 457], "ζ = 3/8*": [37, 39, 49, 59, 61, 64, 71, 76, 91, 103, 109, 117, 151, 151, 166, 174, 178, 188, 312, 337, 346, 389, 442, 459], "ζ = 1/2": [36, 46, 53, 57, 57, 65, 70, 93, 95, 102, 102, 119, 149, 152, 166, 175, 185, 191, 326, 326, 364, 364, 454, 454]}, "(ζ, ζ, 0)": {"ζ = 0": [-7, 0, 0, 0, 22, 48, 67, 68, 79, 84, 104, 119, 120, 143, 155, 160, 161, 196, 294, 301, 399, 424, 424, 439], "ζ = 1/12*": [-19, 23, 30, 35, 44, 47, 68, 68, 80, 82, 106, 123, 126, 145, 157, 160, 165, 190, 290, 303, 409, 411, 417, 449], "ζ = 1/8*": [-17, 33, 38, 46, 48, 62, 67, 68, 79, 84, 110, 126, 133, 147, 160, 161, 168, 185, 288, 303, 396, 408, 424, 457], "ζ = 1/4*": [11, 40, 51, 56, 64, 69, 74, 82, 99, 103, 120, 132, 155, 162, 164, 169, 171, 187, 278, 301, 351, 362, 469, 485], "ζ = 3/8*": [17, 32, 35, 54, 72, 74, 96, 106, 110, 119, 129, 130, 162, 164, 175, 177, 191, 198, 273, 293, 304, 309, 505, 509], "ζ = 1/2": [16, 16, 32, 53, 75, 75, 112, 116, 116, 123, 123, 134, 165, 165, 177, 179, 203, 203, 272, 272, 287, 287, 518, 518]}, "(0, 0, ζ)": {"ζ = 0": [-7, -7, 0, 0, 0, 54, 67, 67, 79, 79, 93, 119, 119, 155, 155, 161, 171, 196, 294, 294, 301, 424, 424, 532], "ζ = 1/8*": [-19, -19, 17, 21, 21, 54, 67, 67, 78, 78, 91, 119, 119, 155, 155, 161, 171, 196, 294, 294, 301, 424, 424, 532], "ζ = 1/4*": [-24, -24, 31, 31, 32, 55, 67, 67, 76, 76, 85, 119, 119, 155, 155, 161, 172, 196, 294, 294, 301, 424, 424, 532], "ζ = 3/8*": [-27, -27, 38, 38, 46, 56, 67, 67, 74, 74, 76, 120, 120, 155, 155, 162, 172, 196, 294, 294, 301, 424, 424, 532], "ζ = 1/2": [-27, -27, 40, 40, 52, 62, 67, 67, 67, 73, 73, 120, 120, 155, 155, 162, 173, 196, 294, 294, 301, 424, 424, 532]}}, "density_of_states": {"bin_width_cm-1": 40, "percent_of_modes": [8, 22, 15, 12, 17, 0, 1, 8, 4, 3, 2, 4, 3, 0], "percent_imaginary": 0.4}, "mean_frequency_cm-1": null, "zero_point_energy_meV_per_atom": null, "vibrational_entropy_J_per_K_mol_atoms": null, "isochoric_heat_capacity_J_per_K_mol_atoms": null}, "ground_state": {"method": "r²SCAN", "program": "our DFT code", "energy_above_hull_meV_per_atom": 29, "magnetic_order": "none"}, "notes_on_the_results": {"notes": ["There are imaginary modes at 2 of the 7 wavevectors that were calculated. The lowest calculated mode is 27i cm⁻¹ at Z. It has 35% of its kinetic energy on Ag, 23% on Se, 22% on La and 17% on Cu, and moves the atoms mostly perpendicular to c. So the crystal would distort at 0 K, unless zero-point motion prevents it. Heat can make such a structure stable, which harmonic phonons can't show.", "The sums over the modes don't count as values, since they need every mode to be real. With every imaginary mode, which is 0.4% of all, taken as a real one of the same size, the sums over the zone give a mean frequency of 173 cm⁻¹, a zero-point energy of 32.2 meV per atom, and at 298 K an entropy of 38.1 and a heat capacity of 23.0 J/(K·mol of atoms). The lowest gap in the spectrum runs from 203 to 272 cm⁻¹."]}, "run_times": {"this_property": ["Our DFT code, r²SCAN single point, 15 runs (8 atoms, 144 k-points): 13 to 31 s each on 4 vCPUs (AMD EPYC), summing to 6.3 min.", "Our DFT code, r²SCAN single point, 39 runs: from 15 s (16 atoms, 72 k-points) to 45 s (32 atoms, 36 k-points) on 16 vCPUs (AMD EPYC), summing to 16 min.", "Our DFT code, r²SCAN DFPT permittivity and Born charges with their ground state (8 atoms, 100 k-points, further k-points of its own for the field's response): 58 s on 4 vCPUs (AMD EPYC).", "phonopy, phonon spectrum and thermal properties from given force constants (8 atoms): 2 s on 4 vCPUs (AMD EPYC).", "phonopy, phonon density of states from given force constants (8 atoms): 2 s on 4 vCPUs (AMD EPYC).", "phonopy, phonon dispersion from given force constants (8 atoms): 1 s on 4 vCPUs (AMD EPYC).", "Together these used 4.8 vCPU-hours."]}}